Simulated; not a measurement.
{"fragment": "SiH2I2", "formula": "SiH2I2", "covered_by": "CH3O*, 12 in the cell, or 7.9 a nm²", "face": "TaSi₂(10-12)", "about": "Part of a network of reactions for the thermal atomic layer deposition of TaSi2 on itself. The slab was cut from the crystal at rev-vdW-DF2's lattice (a = 4.800, c = 6.586 Å), and is 7.6 Å thick, with its lowest 52% of atoms held and Si outermost. In rev-vdW-DF2 it had the lowest surface energy of 24 endings of 6 low-index faces that aren't polar, each in its smallest cell, at chemical potentials midway between those of the film's equilibria with its two neighbouring solids. In rev-vdW-DF2's tests of this slab with Cl, CO and an adatom, a finer k-mesh than the energies' moved an energy of adsorption by up to 0.009 eV (0.6%), a wider cell (where the site was the same) by 0.01 eV (0.7%), and more held layers by 0.06 eV (3.8%), where the percentages are of those energies' mean size.", "method": "Plane-wave PAW DFT in our DFT code. rev-vdW-DF2 made the structures and vibrations, from starts that learned potentials proposed, and r²SCAN+rVV10, optB88-vdW and RPBE are single points on those structures. optB88-vdW is close kin to rev-vdW-DF2, so their agreement shows little. RPBE has no dispersion, so it binds large fragments too weakly, to the slab and to each other. A star marks what is adsorbed. Energies are electronic, with no zero-point energy unless they say so. PET-MAD ran with D3 dispersion. The slab is Ta27Si60, with its lowest 45 atoms held, in a cell of 1.53 nm² by 30 Å, with a dipole correction. Its k-mesh is 2×2 shifted for structures and 3×3 shifted for energies, which are extrapolated from a Gaussian smearing of 0.2 eV. Each energy had a search for lower electronic states. rev-vdW-DF2's also tested for a magnet, and the other methods have spin only where it found one. In a bond or a structure the slab's atoms are marked (s) and the layer's (l), and z is from the slab's highest atom under the layer alone. Atoms count as bonded within 1.22 times the sum of their covalent radii plus 0.1 Å, and hollows of different stacking aren't told apart. Wavenumbers are with the slab held still, so by the reduced mass the stretch of a bond to one of its atoms is too low, by up to about half where that atom is much the lighter. The layer is held still too, so the stretch of a heavy atom's bond to one of its light atoms can be several times too low. The layer's copies are spectators, and whatever the equation names is added to them. Every structure has that same count, which stay whole on the slab but are arranged anew, and its energy is taken against the layer alone, as its own search arranged it, which needn't be the lowest way. What is added can squeeze the spectators into the rest of a small cell, which can cost more than on a wide face at this coverage. Only a metal atom that is added, bare or in a complex, may bond to spectators, and not if one of its ligands is their like. Any other bond to one counts as another species, and so as another step. Whether such a layer would form, or last at a process's temperature, isn't tested here.", "the_layer_alone_in_rev-vdW-DF2": {"copies_by_their_bonds": {"O to 1 Si and 1 Ta": 7, "O to 1 Si": 5}, "it_rebuilds_the_face": "It moves atoms of the slab by up to about 1.5 Å."}, "known_errors": ["Against 9 binding energies of H, O and small molecules on Ru, Rh and Ir, derived from measurements, the mean absolute error was 0.33 eV (29% of the mean size) in rev-vdW-DF2, 0.49 (43%) in r²SCAN+rVV10, 0.33 (29%) in optB88-vdW and 0.29 (25%) in RPBE. In rev-vdW-DF2, all of them were too strong. RPBE's error is mostly that of NH₃ and two alkanes, which it binds too weakly or not at all. In rev-vdW-DF2, 7 differences between them of over 0.2 eV (0.61 on average) were 25% off, and 100% had the right sign. So rev-vdW-DF2 missed our pass mark (0.2 eV and 25%, with differences under 50% off and 85% right in sign). Trends between faces are barely tested. No measured case had a halogen, a precursor or a large ligand, or was on Mo or a compound.", "That check is of clean faces. Among spectators only two values were checked, water's binding among O on Ru and CO's barrier to burning among O on Rh (with 0.44 of a layer, against the measured 0.5), and the mean absolute error was 0.18 eV (20% of the mean size) in rev-vdW-DF2, 0.33 (37%) in r²SCAN+rVV10, 0.18 (21%) in optB88-vdW and 0.27 (30%) in RPBE. These are too few for a pass.", "A lower arrangement may exist. A fragment that is no step's reactant has seldom had such a start.", "Of 161 random states and tops on covered faces, a search twice as long from another seed found one lower by over 0.1 eV for 29 (18%), by 1.12 eV at most, and only a higher one for 25. It found one for 1 of the 2 that had none.", "In 14 random cases with no spin in the narrower cells, VASP's r²SCAN+rVV10 gave the saddles' heights over their two ends within 0.008 eV of this program's on average (1.0% of their mean size), and 0.04 eV at worst."], "search": "The learned potential PET-MAD relaxed 112 starts, and then 64 changes to the lowest. The starts brought the free molecule down onto the layer or into a hole in it, or took its poses from the clean face, so a lower form may lie behind a barrier. Some were set aside, as one of the slab's atoms left its site (23 starts); it broke up (22 starts); a spectator broke up (2 starts); two spectators came within bonding distance (1 start). Another learned potential relaxed the lowest again. DFT relaxed 6 of the proposed structures.", "reaction": "SiH2I2(g) → SiH2I2*", "its_energy_eV": {"covered": {"rev-vdW-DF2": -0.39, "r²SCAN+rVV10": -0.41, "optB88-vdW": -0.55, "RPBE": 0.22, "range": "0.77 eV, 196% of their mean size (0.16 eV without RPBE)", "signs": "differ, but only by RPBE's"}, "clean": {"rev-vdW-DF2": -1.16, "r²SCAN+rVV10": -1.15, "optB88-vdW": -1.14, "RPBE": 0.06}}, "rise_from_the_clean_face_eV": {"rev-vdW-DF2": 0.77, "r²SCAN+rVV10": 0.75, "optB88-vdW": 0.6, "RPBE": 0.16, "range": "0.61 eV, 107% of their mean size (0.17 eV without RPBE)", "signs": "agree"}, "in_rev-vdW-DF2": {"bonded": "it lies clear of the slab", "bonded_on_the_clean_face": "I to 1 Si and 1 Ta; Si to 1 Si; I to 1 Ta", "bonds_to_the_slab_Å": "none, and the nearest contact is 5.43 Å", "own_bonds_Å": {"I1–Si2": 2.46, "Si2–H3": 1.49, "Si2–H4": 1.49, "Si2–I5": 2.45}, "bader_charge_e": 0.03, "bader_charges_e": {"I1": -0.5, "Si2": 2.27, "H3": -0.63, "H4": -0.62, "I5": -0.48}, "work_function_eV": {"the_layer_alone": 2.97, "with_it": 2.96}, "wavenumbers_cm-1": "14 15 23 27 28 50 79 302 375 478 641 761 898 2162 2190", "to_the_nearest_spectators_Å": ["I1–H(l) 3.33", "I5–H(l) 3.37", "I1–H(l) 3.47"], "structure_Å": "I1 0.00 0.00 4.44; Si2 -2.38 0.02 5.04; H3 -3.00 1.20 4.39; H4 -2.48 0.10 6.52; I5 -3.57 -1.98 4.27; H(l) -0.95 -2.18 2.10; H(l) -3.27 -4.68 2.27; H(l) 0.08 -0.69 1.04"}, "notes": ["SiH2I2* is bound differently on the clean face (I to 1 Si and 1 Ta; Si to 1 Si; I to 1 Ta), so the two faces' values are of unlike states."], "doubts": ["Some of these results are doubtful; see the notes after them."], "notes_on_the_results": {"doubts": ["SiH2I2*, with the layer, moves an atom of the slab by about 1.42 Å, so it doesn't simply lie on the face as that was cut.", "In rev-vdW-DF2 1 of 6 starts of SiH2I2* didn't stay as they were. The lowest of those became SiH2I* + I*, 1.24 eV above the given state, which may be short-lived.", "On PET-MAD 36 of 112 starts of SiH2I2* broke up, so it may split where it reaches the slab, as most of those starts put it in a ready hole in the layer. Its state is only the lowest that stayed whole.", "In rev-vdW-DF2 3 of 5 starts of SiH2I2* on the clean face didn't stay as they were. The lowest of those became SiHI* + H* + I*, 0.74 eV below the given state, which may be short-lived.", "On PET-MAD 26 of 112 starts of SiH2I2* on the clean face broke up, so it may split as it lands. Its state is only the lowest that stayed whole."]}, "run_times": ["a search for a fragment's layers with the learned potential PET-MAD (197 atoms): 11,168 s on 16 vCPUs (AMD EPYC).", "anneals by molecular dynamics, and relaxations with a learned potential, and not DFT (147 atoms): 72 s on one shared H100.", "relaxations with a learned potential, and not DFT, 2 runs (147 to 152 atoms): 4 s each on one shared H100.", "rev-vdW-DF2 relaxation of a slab in our DFT code, 11 runs (147 to 152 atoms): 250 to 1,480 s each on 16 vCPUs (AMD EPYC, Intel Xeon).", "rev-vdW-DF2 single point on a slab in our DFT code, with a search for lower electronic states, 9 runs (147 to 152 atoms): 39 to 1,741 s each on 16 vCPUs (AMD EPYC, Intel Xeon).", "a search for a fragment's poses with the learned potential PET-MAD (92 atoms): 1,098 s on 16 vCPUs (AMD EPYC).", "a search for a fragment's poses among spectators with the learned potential PET-MAD (152 atoms): 2,491 s on 16 vCPUs (AMD EPYC).", "r²SCAN+rVV10 single point on a slab in our DFT code, with a search for lower electronic states, 5 runs (147 to 152 atoms): 220 to 1,082 s each on 16 vCPUs (AMD EPYC, Intel Xeon).", "optB88-vdW single point on a slab in our DFT code, with a search for lower electronic states, 5 runs (147 to 152 atoms): 89 to 240 s each on 16 vCPUs (AMD EPYC, Intel Xeon).", "RPBE single point on a slab in our DFT code, with a search for lower electronic states, 5 runs (147 to 152 atoms): 68 to 152 s each on 16 vCPUs (AMD EPYC, Intel Xeon).", "rev-vdW-DF2 force constants of an adsorbate by finite differences in our DFT code (152 atoms): 835 s on 16 vCPUs (AMD EPYC).", "rev-vdW-DF2 relaxation with a molecule's height held in our DFT code, with the learned potential PET-MAD choosing the steps (152 atoms): 356 s on 16 vCPUs (AMD EPYC)."]}